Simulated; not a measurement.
{"formula": "FeCr2O4", "space_group": "Fd-3m", "property": "relaxed structure and ground state", "method": {"name": "LDA", "program": "dft", "in_general": "The crystal is relaxed with density functional theory in a plane-wave PAW code, using LDA, the local density approximation, with spin. DFT starts from a learned potential's guess (PET-MAD or PET-OMat) where that lies near the starting structure, and from the starting structure too where the guess goes far. A few collinear magnetic orders are tried wherever a moment survives, and the relaxation keeps the starting symmetry unless such an order lowers it. All this is at 0 K, for perfectly ordered crystals, without zero-point energy, spin–orbit coupling, a Hubbard U or long-range dispersion forces.", "caveats": ["The ground state's runs didn't search the filling of the open d or f shell, so a state of lower energy, perhaps with a gap, may have been missed.", "Its PAW files were made for PBE, and in tests two programs' LDA formation energies typically differed by 0.01 eV per atom, and by 0.02 in oxides."]}, "values": {"volume_Å3_per_atom": 9.64, "density_g_per_cm3": 5.51, "formation_energy_eV_per_atom": -1.838, "band_gap_eV": 0.0, "magnetic_order": "ferrimagnetic", "net_spin_moment_μB_per_formula_unit": 1.0, "largest_atomic_spin_moment_μB": 2.89}, "structure": {"origin_choice": 2, "cell": {"a": 8.141}, "sites": [["Fe", "8a", 0.125, 0.125, 0.125], ["Cr", "16d", 0.5, 0.5, 0.5], ["O", "32e", 0.2599, 0.2599, 0.2599]], "relaxed_in": "LDA", "starting_structure": "a measured one from the Crystallography Open Database", "before_relaxation": {"space_group": "Fd-3m", "origin_choice": 2, "cell": {"a": 8.376}, "sites": [["Fe", "8a", 0.125, 0.125, 0.125], ["Cr", "16d", 0.5, 0.5, 0.5], ["O", "32e", 0.2627, 0.2627, 0.2627]]}}, "measured": ["Measured at an unlisted temperature: a = 8.376 Å (Lenaz et al., Physics and Chemistry of Minerals, 2004; COD 9007325). The relaxed volume is 8.2% smaller. In the measured cell, the relaxed fractional coordinates put every atom within 0.05 Å of its measured place."], "notes_on_the_results": {"notes": ["Relaxed FeCr₂O₄: space group Fd-3m, 14 atoms in the primitive cell, 9.64 Å³ per atom, 5.51 g/cm³", "Neighbours: Fe has 4 O at 1.90 Å [FeO₄ tetrahedron]. Cr has 6 O at 1.96 Å [CrO₆ octahedron, angles 85 to 95°]. O has 1 Fe at 1.90 Å and 3 Cr at 1.96 Å. The shortest Cr–Cr distance is 2.88 Å, Fe–Cr 3.38 Å and Fe–Fe 3.53 Å.", "Formation energy: −1.838 eV per atom, from hcp Fe (space group P6_3/mmc; LDA puts this form 160 meV per atom lower than bcc Fe), bcc Cr (space group Im-3m) and O₂ molecules.", "Magnetism: undecided, since the lowest states are too close to rank with confidence. One has a net moment of 1.9 μB per formula unit, and the results here are for another, which is ferrimagnetic, with a net moment of 1.00 μB per formula unit (μ₀M = 0.173 T). Spins are opposed in half of the Cr–Cr pairs at 2.88 Å and in 3/4 of the Cr–Fe pairs at 3.38 Å. The moments within atomic spheres, whose radii are about 0.4 of each atom's shortest bond and so grow with it, are Fe 2.89; Cr 2.10 and −2.15; O 0.06 μB.", "This is the lowest state found from 20 collinear starts. On the structure relaxed from parallel spins, rougher runs with fewer k-points give the states these energies in meV per Fe or Cr atom, by the share of pairs that are opposed: this order (half of Cr–Cr at 2.90 Å, 3/4 of Cr–Fe at 3.41 Å and none of Fe–Fe at 3.56 Å), −194; Cr opposed to Fe (none of Cr–Cr at 2.90 Å, all of Cr–Fe at 3.41 Å and none of Fe–Fe at 3.56 Å), −193; 2/3 of Cr–Cr at 2.90 Å, half of Cr–Fe at 3.41 Å and none of Fe–Fe at 3.56 Å, −159; parallel, 0. With each relaxed and with the full k-points, this state lies 216 meV per Fe or Cr atom below parallel spins. The list leaves out further states, from −157 up.", "This order strains the crystal by up to 2.4% and shifts atoms by up to 0.02 Å, which is averaged out in the structure above. Before that averaging, Fe has 4 O (1 at 1.89 and 3 at 1.91 Å).", "Band gap (LDA): none, so it is a metal. The density of states at the Fermi level, averaged over about 0.1 eV, is 0.74 per eV per atom. Its spin polarisation is 100%, in favour of the minority spin. It is a half-metal: the majority spin has a gap of 0.98 eV, with the Fermi level 0.68 eV above the gap's lower edge."]}, "run_times": {"this_calculation": ["LDA single point, 23 runs: from 2 s (14 atoms, 5×5×5 k-mesh, light settings) to 80 s (28 atoms, 64 k-points, spin-polarised, light settings) on 4 vCPUs, summing to 10 min.", "LDA single point, 2 runs (spin-polarised): 13 s (14 atoms, 9×9×9 k-mesh) and 15 s (28 atoms, 64 k-points, light settings) on 16 vCPUs (AMD EPYC).", "LDA relaxation, 4 runs (spin-polarised): from 16 s (14 atoms, 7×7×7 k-mesh, 5 steps) to 6.4 min (28 atoms, 150 k-points, 7 steps) on 16 vCPUs (AMD EPYC), summing to 7.7 min.", "LDA single point with band energies, 2 runs (14 atoms, 9×9×9 k-mesh, spin-polarised): 11 s (bands at 12 k-points) and 19 s (bands at 189 k-points) on 16 vCPUs (AMD EPYC).", "Together these used 3.0 vCPU-hours."]}}